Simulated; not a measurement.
{"formula": "CsTlRuO4", "space_group": "I-4", "property": "effective masses", "method": {"name": "r²SCAN+rVV10 without spin–orbit coupling or phonons, as the bare bands' conductivity masses, averaged over each edge's carriers at 300 K", "program": "The DFT code and BoltzTraP2 26.3.1"}, "notes": ["A carrier's mass is the harmonic mean over directions.", "The distance to the next band is the least at one k-point, among the states within 0.1 eV of the edge.", "Spin–orbit coupling on its heavy atoms can change the masses markedly.", "The moments are held in their order, which a real crystal may have lost at 300 K. Another order, even of nearly the same energy, can halve or double a heavy mass.", "Values are capped at 50 mₑ. A heavier mass is only rough, and the interpolation's noise can make it far too light.", "The remaining notes are on the crystal's structure and ground state.", "Without a U, the gap in r²SCAN+rVV10 of a compound with moments on an open d shell can be several times too narrow.", "With spin–orbit coupling a gap in r²SCAN+rVV10 is usually too narrow, so it needn't be nearer the real one than the gap without.", "The magnetic orders were compared without spin–orbit coupling, which is strong on Ru, and can change which is lowest.", "r²SCAN+rVV10 can choose the wrong magnetic order, or give one to a crystal that really has none."], "caution": "Some of these results are doubtful; see the notes after them.", "values": {"electron_mass_mₑ": 9.9, "electron_masses_by_direction_mₑ": {"in the ab plane": 7.0, "along c": "over 50"}, "electron_density_of_states_mass_mₑ": 12, "effective_density_of_conduction_states_at_300_K_per_cm3": 9.8e+20, "distance_to_the_next_conduction_band_of_its_spin_eV": 0.02, "hole_mass_mₑ": 12, "hole_masses_by_direction_mₑ": {"in the ab plane": 8.6, "along c": 37}, "hole_density_of_states_mass_mₑ": 12, "effective_density_of_valence_states_at_300_K_per_cm3": 1e+21, "distance_to_the_next_valence_band_of_its_spin_eV": 0.12}, "structure": {"cell": {"a": 6.739, "c": 8.527}, "sites": [["Cs", "2a", 0, 0, 0], ["Tl", "2b", 0, 0, 0.5], ["Ru", "2c", 0, 0.5, 0.25], ["O", "8g", 0.1299, 0.3241, 0.3655]], "relaxed_in": "r²SCAN+rVV10", "starting_structure": "a calculated one from the Alexandria database"}, "ground_state": {"method": "r²SCAN+rVV10", "program": "dft", "energy_above_hull_meV_per_atom": 177, "magnetic_order": "antiferromagnetic"}, "notes_on_the_results": {"notes": ["Electrons: 7.00 mₑ in the ab plane and 63 along c, with a harmonic mean of 9.94. Their density-of-states mass, with all bands and valleys, is 11.5 mₑ. At the edge's own wavevector, the next band of its spin lies 0.18 eV higher. Among the states within 0.1 eV of the edge, that vertical distance falls to about 0.02 eV.", "The gap of these bands, 1.15 eV, is well under HSE06's, 2.22, so their edges may be other states than the real ones, or have other shapes.", "The magnetic cell is twice as large as the crystal's primitive cell. That folds the bands, so the next band can be the same one, brought from another wavevector."], "on_the_method": {"known_error": "We have no test on magnets or on bands as narrow as its electrons' and holes', whose masses depend strongly on the functional, and whose real carriers often hop as small polarons."}}, "run_times": {"this_property": ["r²SCAN+rVV10 single point with band energies, 5 runs (14 atoms, 96 k-points, spin-polarised): from 20 s (bands at 28 k-points) to 2.3 min (bands at 320 k-points) on 16 vCPUs (Intel Xeon), summing to 5.1 min.", "BoltzTraP2, band interpolation and Boltzmann transport (14 atoms, 8 bands, 179 irreducible k-points): 2 s on 4 vCPUs (AMD EPYC).", "Together these used 81 vCPU-minutes."]}}